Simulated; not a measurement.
{"formula": "Mo2Se3S", "space_group": "P3m1", "property": "point defect", "of": {"defect": "Re on Mo's site", "site": ["Mo", "1b", "1/3", "2/3", 0.4902]}, "method": {"name": "r²SCAN+rVV10 supercell at one k-point, searched from several starting structures in PBEsol, corrected for its size, and set against HSE06's band edges", "program": "VASP 6.6.1, with our DFT code for the band edges and the permittivity, and pydefect 0.10.1 for the correction", "known_error": "Twenty donors' levels were 0.15 eV from measured ones on average, but the seven deeper than 0.1 eV were 0.4 off and the worst 1.4; formation energies were 0.5 eV off for Schottky and Frenkel pairs, nearly all in halides, and a like calculation of neutral oxygen vacancies was 0.8 eV off."}, "notes": ["Charges from +3 to −1 were calculated, in a supercell of 54 atoms whose images lie 9.8 Å apart. There, at one mean-value k-point, away from Γ, VASP relaxed 17 defect structures with PBEsol, and then, with r²SCAN+rVV10, the best at each charge that the defect held. A relaxation stops, often at its first step in the second functional, once it is predicted to gain under 4 meV more in the first or 8 meV in the second, and that gain is counted. One that runs out of steps may have up to 50 meV left. The size correction (after Kumagai and Oba) uses a static permittivity of 6.6 to 16.1 by axis. Of two sites it is on the one that is lowest at a charge of +3, by 0.62 eV in PBEsol. Its other charges were started only there, and on another site its levels may differ.", "Where Re has a partly filled d or f shell, its levels are less sure, since r²SCAN misplaces such a shell."], "caution": "Some of these results are doubtful; see the notes after them.", "structure": {"cell": {"a": 3.271, "c": 12.923}, "sites": [["Mo", "1a", 0, 0, 0], ["Mo", "1b", "1/3", "2/3", 0.4902], ["Se", "1a", 0, 0, 0.361], ["Se", "1a", 0, 0, 0.6193], ["Se", "1b", "1/3", "2/3", 0.8699], ["S", "1b", "1/3", "2/3", 0.117]], "relaxed_in": "r²SCAN+rVV10", "starting_structure": "a calculated one from the Open Quantum Materials Database"}, "values": {"host_band_gap_eV": 1.22, "stable_charges": [1, 0], "further_charges_may_be_stable": true, "transition_levels": [{"charges": "+1/0", "above_valence_band_eV": null, "below_conduction_band_eV": null}], "formation_energy_with_fermi_level_at_valence_band_top_eV": {"+1": -0.14, "0": null, "-1": 2.53}, "formation_energy_with_fermi_level_in_mid_gap_eV": 0.47, "growth_for_these_energies": {"favours_the_defect": "most", "chemical_potentials_from_elements_at_0_K_eV": {"Re": -0.23, "Mo": -1.12}, "in_equilibrium_with": ["the phases into which the crystal would decompose, in its place", "solid Re₂Se₃S from OQMD"]}, "unpaired_electrons": {"+1": 0, "0": 1}}, "ground_state": {"method": "r²SCAN+rVV10", "program": "our DFT code", "energy_above_hull_meV_per_atom": 7, "magnetic_order": "none"}, "notes_on_the_results": {"notes": ["Aligned by the mean electrostatic potential, HSE06's valence-band top lies 0.23 eV below r²SCAN+rVV10's, and its conduction-band bottom 0.12 eV above r²SCAN+rVV10's, whose gap is 0.86 eV with the supercell's settings. Unless it is said below, a deep level stays put while those edges move, so its depth changes by that edge's shift.", "It isn't known whether the defect can turn negative.", "At a charge of +1, it has 6 Se at 2.51 Å, where Mo had 6 Se at 2.52 Å. At a charge of 0 the defect has the localised electron. 32% of its orbital is on one Re, with 37% in all on three Mo, up to 5.6 Å away. The Re's 6 bonds to Se, of 2.51 Å, change by between −0.03 and +0.02 Å.", "These energies put the crystal 7 meV per atom above its competing phases of other formulas, which is within the functional's error, so it is taken as level with them, which narrows the chemical potentials' range or fixes them.", "The following capture's numbers are only for information, and aren't settled, since the energy of one of its two charges isn't. At a charge of 0 the defect can capture a hole from the valence-band top, which frees 1.04 eV. The atoms then move, by 3.0 amu^½ Å in mass-weighted distance, and give 0.21 eV to phonons, so the emission peaks at 0.84 eV. By the forces that set off that motion, the phonons' mean energy is 19 meV, and so the Huang–Rhys factor is 11. That makes the band 0.15 eV wide at half its height in the cold, and 0.25 eV at 300 K. The two states' parabolas cross 0.84 eV up, which is the classical barrier to capture without light. Any error in HSE06's gap passes into these energies.", "At a charge of 0 the electron is loosely trapped. In our tests such ones came out up to 1.1 eV deeper than in HSE06, so that charge's energy and levels aren't settled.", "These numbers aren't settled, and are only for information. With the Fermi level at the valence-band top, the formation energy came out at 0.90 eV at a charge of 0. A localised carrier's energy is from an orbital of the distorted cell without it, and moves with its band edge from r²SCAN to HSE06. Counted from the valence-band top, the runs put the level (+1/0) at 1.04 eV.", "With the Fermi level less than 0.14 eV above the valence-band top its energy is below zero, so it would form until it had pushed the Fermi level back.", "At a charge of −1, where it isn't stable, the last carriers may be the band's own, which only so small a cell holds near the defect. Only the nearest neighbours are listed, so longer bonds may be left out.", "The remaining notes are on the crystal's structure and ground state.", "At its size, the gap in r²SCAN+rVV10 is typically 20 to 40% too narrow, by our tests, and can be under half the real one."]}, "run_times": {"this_property": ["Our DFT code, r²SCAN single point, 2 runs (6 atoms): 4 s (98 k-points) and 7 s (432 k-points) on 4 vCPUs (AMD EPYC).", "Our DFT code, r²SCAN single point with band energies, 3 runs (6 atoms, 225 k-points): from 5 s (bands at 12 k-points) to 13 s (bands at 123 k-points) on 4 vCPUs (AMD EPYC), summing to 27 s.", "Our DFT code, HSE06 single point with band energies (6 atoms, 144 k-points, bands at 2 k-points): 42 s on 16 vCPUs (AMD EPYC).", "Our DFT code, HSE06 single point (6 atoms, 144 k-points): 31 s on 16 vCPUs (AMD EPYC).", "Our DFT code, r²SCAN DFPT Γ-point phonons, permittivity and Born charges with their ground state (6 atoms, 225 k-points, 225-point k-mesh for the density and further k-points of its own for the field's response): 28 s on 16 vCPUs (AMD EPYC).", "pydefect, finite-size charge corrections, 21 runs: 2 to 4 s each on 4 vCPUs (AMD EPYC), summing to 58 s.", "Its runs, timed or not, include those on the perfect crystal, and any on an element, but not those behind its hull of competing phases."]}}